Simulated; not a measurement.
{"formula": "CaC2O4", "space_group": "Pmna", "property": "spin–orbit splittings at the band edges", "method": {"name": "r²SCAN with spin–orbit coupling", "program": "dft", "known_error": "In our tests on 11 semiconductors with no atom heavier than tellurium, r²SCAN's split-off energies were typically 5% under the measured ones (in Carrier and Wei, arXiv:cond-mat/0403409), while its gaps are usually too narrow, and its spin splittings have had only one test against measurement (Sakano et al., arXiv:1205.3005)."}, "notes": ["The bands, and so the gap, were made self-consistent with spin–orbit coupling, with no atom moved.", "The crystal has an inversion, which with time reversal keeps every level twofold, so no band's spins are split.", "Coordinates of k are in the reciprocal axes of the conventional cell.", "The remaining notes are on the crystal's structure and ground state.", "The gap in r²SCAN is typically 20 to 30% too narrow, by our tests."], "caution": "The crystal's structure or ground state is in some doubt; see the notes after the results.", "values": {"r²SCAN_gap_without_the_coupling_eV": 3.59, "r²SCAN_gap_with_the_coupling_eV": 3.59, "valence_top_at": "Γ", "conduction_bottom_at": "near k = (0.33, 0.5, 0)", "valence_spin_splitting_meV": 0, "valence_spin_splitting_coefficient_α_eV_Å": 0, "conduction_spin_splitting_meV": 0, "conduction_spin_splitting_coefficient_α_eV_Å": 0}, "structure": {"cell": {"a": 7.375, "b": 6.198, "c": 9.56}, "sites": [["Ca", "4h", 0, 0.0911, 0.1797], ["C", "4e", 0.3943, 0, 0], ["C", "4h", 0, 0.4335, 0.9307], ["O", "4h", 0, 0.2311, 0.9459], ["O", "4h", 0, 0.4667, 0.182], ["O", "8i", 0.1815, 0.0502, 0.3872]], "relaxed_in": "r²SCAN", "starting_structure": "a calculated one from the Materials Project"}, "ground_state": {"method": "r²SCAN", "program": "dft", "energy_above_hull_meV_per_atom": 70, "magnetic_order": "none"}, "notes_on_the_results": {"notes": ["Without the coupling, neither edge is a threefold level that lies clear of the other bands, so no split-off energy is given.", "The remaining notes are on the crystal's structure and ground state.", "The crystal's relaxation began in space group P2/m with 28 atoms in the primitive cell, and ended within 0.03 Å of the higher symmetry of space group Pmna.", "Learned potentials relaxed some other structures of this formula and put them higher, and DFT didn't calculate them, so one may still be lower."]}, "run_times": {"this_property": ["r²SCAN+SOC single point with band energies (28 atoms, 24 k-points, with a search for the band edges over many further k-points): 19 s on 16 vCPUs (AMD EPYC)."]}}